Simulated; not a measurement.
{"step": "Mo(CH2CHCH2)4* + O* → Mo(CH2CHCH2)3* + CH2CH(CH2)O*", "face": "Mo(110)", "about": "Part of a network of reactions for the thermal atomic layer deposition of Mo on itself. The slab was cut from the crystal at rev-vdW-DF2's lattice (a = 3.149 Å), and is 6.7 Å thick, with its lowest 50% of atoms held. In rev-vdW-DF2's tests of this slab with Cl, CO and an adatom, a finer k-mesh than the energies' moved an energy of adsorption by up to 0.03 eV (1.5%), a wider cell (where the site was the same) by 0.02 eV (0.8%), and more held layers by 0.02 eV (0.9%), where the percentages are of those energies' mean size. ", "method": "Plane-wave PAW DFT in our DFT code. rev-vdW-DF2 made the structures and vibrations, from starts that learned potentials proposed, and r²SCAN+rVV10, optB88-vdW and RPBE are single points on those structures. optB88-vdW is close kin to rev-vdW-DF2, so their agreement shows little, and RPBE has no dispersion, so it binds large fragments too weakly. A star marks what is adsorbed. Each fragment is alone in its cell on a clean face, where a film that grows is crowded and rough. Energies are electronic, with no zero-point energy unless they say so. The slab is Mo100, with its lowest 50 atoms held, in a cell of 1.75 nm² by 27.5 Å, with a dipole correction. Its k-mesh is 2×2 shifted for structures and 3×3 for energies, which are extrapolated from a Gaussian smearing of 0.2 eV. Each energy had a search for lower electronic states. rev-vdW-DF2's also tested for a magnet, and the other methods have spin only where it found one. Wavenumbers are with the slab held still, so by the reduced mass the stretch of a bond to one of its atoms is too low, by up to about half where that atom is much the lighter. Reactants and products are each at their lowest found, and apart, from runs that aren't among those timed here. For a metal complex that any cycle doses, a whole silane, H2, O2, O3 and N2O, that is only among the forms in which it lands from the gas. Atoms count as bonded within 1.22 times the sum of their covalent radii plus 0.1 Å, and hollows of different stacking aren't told apart.", "search": "The learned potential PET-MAD began 64 scans, and refined the lowest. Another learned potential climbed from 32 copies of the lowest tops. DFT tried 4 of the lowest paths, and a lower one may exist. Moves between sites and conformers are taken to be faster than the step. One calculator jumped between all these structures, which is the likely cause of any warning on its trajectory's energy.", "known_errors": ["Against 15 barriers of small molecules on Ru, Rh, Ir and NiAl, derived from measurements (three are those of functionals that match molecular beams, one of them RPBE), the mean absolute error was 0.41 eV (46% of the mean size) in rev-vdW-DF2, 0.50 (55%) in r²SCAN+rVV10, 0.35 (39%) in optB88-vdW and 0.16 (18%) in RPBE. On average rev-vdW-DF2 put the 7 from the gas 0.56 eV (77%) too low, the 5 splittings on the surface 0.29 eV (31%) too low and the 3 recombinations 0.28 eV (22%) too high. In rev-vdW-DF2, 29 differences between them of over 0.2 eV (0.87 on average) were 58% off, and 86% had the right sign. So rev-vdW-DF2 missed our pass mark (0.2 eV and 25%, with differences under 50% off and 85% right in sign). RPBE met it. Trends between faces are barely tested. No measured case had a halogen, a precursor or a large ligand, or was on Mo or a silicide.", "In all 26 whole reactions that were checked against tabulated enthalpies (of metal halides, carbonyls and RuO₄), all four methods put the way from the gaseous precursor to the film too far uphill, by a mean 1.6 to 1.9 eV a molecule (47% to 57% of the mean size). Their spread doesn't show this error, and how it's shared among the steps is unknown.", "A random 162 steps were searched again on PET-MAD alone, about three times as hard and from another seed. In rev-vdW-DF2 its top was over 0.1 eV lower (about 14% of a typical barrier) in 24, and that much higher in 11. Only 10 of the lower ones were converged saddles that lead to the products, and those were at most 0.5 eV lower.", "As a test of the program alone, VASP made r²SCAN+rVV10 single points on the same structures for 1099 steps of smaller fragments without spin. Its barriers differed from our DFT code's by a mean 0.004 eV (0.6% of their mean size), and by at most 0.03."], "outcome": "On the lowest proposed path DFT couldn't converge this step's saddle, so the barrier is only an estimate, which may be too high or too low. The top is no stationary point: DFT relaxed it with its reacting coordinates held where PET-MAD's path was highest, and with springs on any other bond within the adsorbate that was about to part. Its distances from the slab were held too, as a first relaxation slid away from that point or was otherwise unsound. ", "reaction_energy_eV": {"rev-vdW-DF2": -2.45, "r²SCAN+rVV10": -2.62, "optB88-vdW": -2.18, "RPBE": -1.53, "range": "1.09 eV, 50% of their mean size (0.44 eV without RPBE)", "signs": "agree"}, "in_rev-vdW-DF2": {"apart": {"Mo(CH2CHCH2)4*": "C to 3 Mo (×3); C to 1 Mo (×2); H to 1 Mo (×3); C to 2 Mo", "O*": "O to 3 Mo", "Mo(CH2CHCH2)3*": "Mo to 4 Mo; C to 3 Mo (×3); H to 1 Mo (×3); C to 1 Mo (×4); C to 2 Mo", "CH2CH(CH2)O*": "C to 2 Mo (×2); C to 1 Mo; O to 3 Mo"}, "at_the_top": {"bonds_to_the_slab_Å": {"Mo1–Mo(s)": [3.2], "C2–Mo(s)": [2.26], "C5–Mo(s)": [2.12], "C7–Mo(s)": [2.33, 2.37, 2.38], "H9–Mo(s)": [2.1], "C10–Mo(s)": [2.24, 2.28, 2.45], "H11–Mo(s)": [1.94], "C13–Mo(s)": [2.34, 2.45], "C15–Mo(s)": [2.2, 2.42], "O34–Mo(s)": [1.98, 2.04, 2.17]}, "own_bonds_Å": {"C2–C5": 1.53, "C5–C7": 1.49, "C7–H9": 1.14, "Mo1–C10": 2.26, "C10–H11": 1.19, "Mo1–H12": 1.87, "C10–H12": 1.2, "Mo1–C13": 2.12, "C10–C13": 1.55, "Mo1–C15": 2.31, "C13–C15": 1.5, "Mo1–H16": 1.93, "C15–H16": 1.17, "Mo1–C18": 2.25, "Mo1–C21": 2.25, "C18–C21": 1.42, "Mo1–C23": 2.26, "C21–C23": 1.41, "Mo1–C26": 2.28, "Mo1–C29": 2.24, "C26–C29": 1.41, "Mo1–C31": 2.26, "C29–C31": 1.42}, "bader_charge_e": -2.78, "bader_charges_e": {"Mo1": 1.26, "C2": -0.41, "C5": -0.15, "C7": -0.47, "C10": -0.59, "C13": -0.39, "C15": -0.44, "C18": -0.18, "C21": -0.08, "C23": -0.18, "C26": -0.22, "C29": -0.1, "C31": -0.22, "O34": -1.04}, "work_function_eV": {"clean": 4.84, "with_it": 3.97}, "d_band_centre_of_the_bonded_atoms_when_clean_eV": -0.2, "largest_move_of_a_slab_atom_Å": 0.29, "wavenumbers_cm-1": "33 56 71 100 111 122 127 147 173 187 198 222 255 270 311 319 340 346 356 373 379 390 391 397 428 456 466 474 512 525 533 551 554 573 578 592 622 643 709 744 762 782 784 793 826 864 873 876 882 907 907 913 929 934 947 951 953 976 992 1008 1014 1021 1036 1049 1102 1175 1182 1193 1202 1216 1223 1307 1311 1330 1381 1388 1448 1455 1466 1476 1479 1522 1986 2022 2262 2487 2703 2745 2807 2834 2889 2984 2991 3013 3022 3050 3053 3063 3075 3080 3096 3112"}}, "notes": ["Mo(CH2CHCH2)4* is taken as it lands from the gas, with no full bond from its Mo to the slab. A form with one may be much lower, and may be the one in which it lands on another face.", "Whatever has over nine atoms other than H is in a wider cell than the rest. Each energy is taken against its own cell's clean slab."], "run_times": ["a search for a fragment's poses with the learned potential PET-MAD (133 atoms): 1,931 s on 16 vCPUs (AMD EPYC).", "a search for a step's saddles with the learned potential PET-MAD (134 atoms): 8,361 s on 16 vCPUs (AMD EPYC).", "rev-vdW-DF2 search for a saddle and its ends in our DFT code, with the learned potential PET-MAD choosing the steps (134 atoms): 11,757 s on 16 vCPUs (AMD EPYC).", "rev-vdW-DF2 relaxation of a slab in our DFT code (100 atoms): 112 s on 16 vCPUs (AMD EPYC).", "rev-vdW-DF2 single point on a slab in our DFT code, with a search for lower electronic states, 2 runs (100 atoms): 46 to 698 s each on 16 vCPUs (AMD EPYC).", "r²SCAN+rVV10 single point on a slab in our DFT code, with a search for lower electronic states, 2 runs (100 to 134 atoms): 342 to 556 s each on 16 vCPUs (AMD EPYC, Intel Xeon).", "optB88-vdW single point on a slab in our DFT code, with a search for lower electronic states, 2 runs (100 to 134 atoms): 82 to 137 s each on 16 vCPUs (AMD EPYC).", "RPBE single point on a slab in our DFT code, with a search for lower electronic states, 2 runs (100 to 134 atoms): 78 to 248 s each on 16 vCPUs (AMD EPYC, Intel Xeon).", "searches for saddles and their ends with a learned potential, and not DFT (134 atoms): 34 s on one shared H100.", "rev-vdW-DF2 relaxation of a held top in our DFT code, with the learned potential PET-MAD choosing the steps (134 atoms): 235 s on 16 vCPUs (AMD EPYC).", "a run of our DFT code that needed more memory (134 atoms): 1,054 s on 16 vCPUs (Intel Xeon).", "rev-vdW-DF2 single point on a slab in our DFT code, with a search for lower electronic states (134 atoms): 284 s on 32 vCPUs (AMD EPYC).", "rev-vdW-DF2 force constants of an adsorbate by finite differences in our DFT code, 6 runs (134 atoms): 1,319 to 4,562 s each on 16 vCPUs (AMD EPYC, Intel Xeon)."]}